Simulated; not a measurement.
{"material": "amorphous La₉₅Sc₅ oxynitride with 19% N", "nominal_atomic_percent": {"La": 40.09, "N": 10.98, "O": 46.82, "Sc": 2.11}, "how_its_cells_were_made": "The learned potential PET-MAD-S 1.6 cooled 6 melts of about 100 atoms (starting temperature 3800 to 3900 K) at 83 to 750 K/ps, with its pressure corrected to DFT's, to 45% of their starting temperature, and then to 300 K in a few ps. VASP, in r²SCAN+rVV10 without spin, then relaxed each glass's atoms and volume at 0 K. Springs kept the hot anions from pairing. So fast a quench leaves more disorder than a real glass has, and the composition may really crystallise or unmix.", "cell": "Number 5 of 6. One cell's values scatter about the glass's.", "atoms_in_the_cell": {"La": 39, "N": 11, "O": 45, "Sc": 2}, "structure": {"method": "A learned potential's quench, last relaxed in r²SCAN+rVV10 by our DFT code.", "cubic_cell_side_angstrom": 12.0, "positions_angstrom": {"La": [[0.82, 10.82, 6.82], [7.48, 10.19, 2.54], [3.27, 11.29, 1.84], [3.28, 3.87, 2.85], [11.73, 9.93, 2.62], [6.85, 1.77, 2.53], [4.22, 2.45, 11.31], [6.35, 2.31, 6.1], [1.15, 0.41, 11.05], [10.31, 9.61, 8.86], [9.35, 7.17, 1.61], [9.61, 1.06, 5.23], [10.19, 3.54, 1.95], [9.76, 0.02, 0.11], [7.13, 7.78, 6.9], [1.15, 8.5, 11.46], [2.55, 1.39, 5.24], [5.14, 11.04, 4.95], [7.43, 2.54, 9.82], [1.2, 3.4, 8.02], [7.11, 5.17, 4.13], [2.71, 8.59, 4.45], [9.23, 4.45, 7.06], [10.35, 1.26, 8.61], [11.96, 3.91, 4.76], [4.42, 7.51, 1.85], [6.52, 5.01, 0.45], [3.54, 5.55, 6.03], [6.09, 11.63, 11.53], [10.57, 7.48, 5.16], [3.94, 8.95, 8.34], [0.69, 4.02, 11.65], [3.42, 0.47, 8.68], [0.78, 6.9, 8.11], [9.94, 5.76, 10.18], [6.92, 11.3, 8.12], [0.82, 6.39, 2.26], [6.93, 8.19, 10.53], [3.59, 5.86, 10.41]], "N": [[2.08, 2.51, 10.23], [8.11, 6.23, 8.58], [2.13, 3.67, 5.55], [3.09, 6.28, 3.52], [7.7, 9.84, 0.36], [11.44, 1.69, 3.81], [0.91, 3.86, 2.26], [1.56, 1.02, 7.35], [5.67, 9.75, 6.69], [3.5, 0.12, 11.66], [11.37, 1.97, 0.35]], "O": [[6.5, 2.17, 0.17], [5.2, 7.03, 11.72], [2.43, 7.73, 9.73], [8.26, 1.21, 7.49], [6.65, 6.6, 2.34], [5.56, 10.13, 9.78], [4.54, 0.81, 6.53], [1.83, 6.38, 0.12], [2.61, 7.77, 6.61], [10.64, 5.82, 3.3], [2.27, 8.99, 1.72], [11.4, 8.27, 1.11], [10.68, 5.25, 0.46], [9.56, 3.46, 9.34], [2.76, 5.18, 8.18], [5.68, 4.38, 10.19], [5.69, 11.79, 1.97], [4.84, 9.36, 3.27], [7.04, 3.63, 7.78], [10.57, 11.51, 7.05], [5.46, 3.28, 4.02], [5.62, 1.1, 9.45], [8.09, 9.34, 8.51], [10.86, 2.68, 6.74], [0.48, 8.27, 3.98], [2.39, 10.91, 4.91], [2.14, 10.53, 8.71], [8.42, 0.4, 10.31], [2.66, 1.42, 2.77], [9.58, 9.03, 3.26], [5.87, 5.68, 6.31], [8.21, 6.51, 11.7], [7.91, 3.99, 2.09], [7.06, 0.42, 4.76], [0.14, 4.99, 9.53], [11.48, 8.68, 7.08], [8.69, 0.33, 2.19], [11.36, 7.84, 9.92], [11.42, 5.66, 6.46], [8.42, 3.22, 5.04], [0.77, 11.6, 1.31], [4.16, 4.34, 0.73], [5.32, 7.14, 8.82], [11.19, 11.33, 10.22], [8.5, 6.51, 5.47]], "Sc": [[6.28, 5.34, 8.45], [0.64, 1.64, 2.19]]}}, "density": {"method": "The volume that VASP's r²SCAN+rVV10 gave after the learned potential's quench.", "known_error": "It was 4% from the measured density (root mean square) in 45 oxide glasses and dense films.", "g_per_cm3": 6.13}, "thermal_conductivity": {"method": "Calculated by the harmonic theory of Allen and Feldman, in r²SCAN+rVV10 without spin, by our plane-wave PAW DFT code. That relaxed the cell's atoms again at its volume, to 0.003 eV/Å, and found its force constants by perturbation theory, at 500 eV and Γ. They were interpolated to 4×4×4 wavevectors, with the long-ranged forces of the Born charges. A mode's diffusivity sums its couplings to the others by the heat flux, and we gave that sum's delta function a Gaussian's standard deviation of 0.78 meV, which is four spacings of the lower half of the modes. The modes have Bose–Einstein statistics, and the structure is frozen at every temperature. Anharmonicity, the long free paths of sound waves, any electrons' heat and a film's interfaces are left out.", "known_error": "It usually reads low, and it failed its check on films. For about 55 bulk oxide glasses at room temperature, it gave a median 0.8 of the measured value, and 0.65 to 1.1 for eight in ten. About a quarter of those were measured as diffusivities, which we multiplied by our own heat capacities. For 19 oxide and nitride films the median was 0.8 too, but that range was 0.5 to 1.6, and it predicted the changes between one laboratory's films no better than assuming none. In–Zn and In–Ga–Zn oxides read 0.45 to 0.75, and no oxide of Hf or Zr could be checked. Other temperatures are nearly unchecked, and the cold values can be much lower still, as Si₃N₄'s was at 100 K.", "cautions": ["Some of these results are doubtful; see the notes after them."], "at_300_k_w_per_m_k": 0.719, "along_x_y_and_z_at_300_k_w_per_m_k": [0.692, 0.755, 0.709], "by_temperature_w_per_m_k": {"100 K": 0.436, "150 K": 0.563, "200 K": 0.64, "250 K": 0.688, "300 K": 0.719, "400 K": 0.754, "500 K": 0.772, "600 K": 0.782}, "notes_on_the_results": {"cautions": ["In this cell, some interpolated modes away from Γ are imaginary, and are left out."]}}, "dielectric_response": {"method": "Perturbation theory in r²SCAN+rVV10 by our DFT code, on a shifted 2×2×2 mesh, with the ions' part from the harmonic modes at Γ. One soft mode can dominate that part in a cell.", "known_error": "These weren't themselves checked against measurements. In 356 oxide cells both constants were a median 2% above those of a method in VASP, whose static constant erred by about 25% against measured oxides. That one was 1.6 to 1.8 times too high for five of nine films with much La or Zr, and only 0.4 to 0.6 of the four highest measured constants, those of Nb₂O₅, SrTa₂O₆, LaLuO₃ and a bismuth borate.", "electronic_dielectric_constant": 5.01, "static_dielectric_constant": 35.0, "mean_born_charges_e": {"La": 3.99, "N": -3.37, "O": -2.77, "Sc": 3.04}}, "notes_on_the_results": {"remarks": ["2 of the 6 melts showed Bragg peaks at first, and ended amorphous only when cooled again, faster."]}, "run_times": ["r²SCAN+rVV10 relaxation, perturbation theory with a field and Allen–Feldman sums in our DFT code (97 atoms): 683 s on 16 vCPUs (AMD EPYC)."]}